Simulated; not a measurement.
{"formula": "ScFe4In", "space_group": "F-43m", "property": "electric field gradients and quadrupole couplings", "method": {"name": "r²SCAN", "program": "dft", "known_error": "In our tests on 74 crystals, none a known magnet or with a U, 83 quadrupole couplings lay typically 10% from the measured ones, but small ones can be far off, and in four salts with nearly degenerate d orbitals Fe's Mössbauer splittings were mostly 1.6 to 3 times too large."}, "notes": ["The gradients are for atoms at rest. Vzz is the tensor's principal value of largest size.", "Spin–orbit coupling is left out, which can move the gradients at and beside In. In our tests it moved some heavy elements' by next to nothing, and Bi's in Bi₂Se₃ by over half.", "The gradients are those of the magnetic state, whose order, uneven filling of the orbitals or slight distortion can give a site a gradient or an asymmetry that the structure's symmetry forbids. Where it makes a site's atoms differ, the largest is given.", "The remaining notes are on the crystal's structure and ground state.", "r²SCAN puts the magnetic metals Cr, Fe and Co too low in energy beside many of their compounds, so one that has been made can seem unstable, most of all where that element is among its competing phases.", "r²SCAN can give a metal moments that are too large, or that the real one lacks, and can choose the wrong order."], "values": {"sites": {"Sc": {"Vzz_1e21_V_per_m2": 0.0}, "Fe": {"Vzz_1e21_V_per_m2": -8.33, "asymmetry": 0.0, "Vzz_axis": "along ⟨111⟩"}, "In": {"Vzz_1e21_V_per_m2": 0.0}}}, "structure": {"cell": {"a": 7.085}, "sites": [["Sc", "4a", 0, 0, 0], ["Fe", "16e", 0.6259, 0.6259, 0.6259], ["In", "4c", 0.25, 0.25, 0.25]], "relaxed_in": "r²SCAN", "starting_structure": "a calculated one, made by putting other elements into a structure from the Materials Project or the Crystallography Open Database and relaxing it with the learned potential PET-OMat"}, "ground_state": {"method": "r²SCAN", "program": "dft", "energy_above_hull_meV_per_atom": 87, "magnetic_order": "ferromagnetic"}, "notes_on_the_results": {"notes": ["Among the atoms of Fe, Vzz lies along 4 different directions.", "By Löwdin's projections, Fe's d orbitals hold 6.75 electrons, and dxy + dx²−y² − (dxz + dyz)/2 − dz² is −0.10, with z along the axis of Vzz. These counts move charge from anions to cations, so they compare only between sites with like neighbours, and to about 0.03 electron. A positive imbalance makes Vzz more positive, but uneven p orbitals, which aren't counted, often outweigh it."]}, "run_times": {"this_property": ["r²SCAN single point with electric field gradients, 2 runs (6 atoms, spin-polarised): 44 s (13×13×13 k-mesh) and 78 s (16×16×16 k-mesh) on 4 vCPUs (AMD EPYC).", "r²SCAN single point (6 atoms, 1,024 k-points, spin-polarised): 35 s on 4 vCPUs (AMD EPYC).", "Together these used 10 vCPU-minutes."]}}